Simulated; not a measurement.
{"formula": "C2H4N6O4", "space_group": "P-1", "property": "electric field gradients and quadrupole couplings", "method": {"name": "r²SCAN+rVV10", "program": "dft", "known_error": "In our tests on 74 crystals, 83 quadrupole couplings of various elements lay typically 10% from the measured ones, and within 25% four times in five, though small ones can be far off."}, "notes": ["The gradients are for atoms at rest. Vzz is the tensor's principal value of largest size. A coupling is the size of eQVzz/h, for the isotope's tabulated quadrupole moment Q (Stone, IAEA, INDC(NDS)-0833, 2021). A site's number counts its element's sites in the structure's order.", "Our tests had no ²H, and no ¹⁴N in a molecule. Where water or a CH₃, NH₃ or NH₄ group turns, a measured coupling is an average, and can be far smaller.", "The remaining notes are on the crystal's structure and ground state.", "In a crystal of molecules, the gap in r²SCAN+rVV10 was typically 35 to 45% narrower than by G₀W₀ in our tests."], "caution": "Some of these results are doubtful; see the notes after them.", "structure": {"cell": {"a": 9.012, "b": 9.263, "c": 9.543, "alpha": 61.87, "beta": 77.89, "gamma": 65.03}, "sites": [["C", "2i", 0.0228, 0.2428, 0.4304], ["C", "2i", 0.0628, 0.6609, 0.4822], ["C", "2i", 0.4494, 0.8358, -0.002], ["C", "2i", 0.4634, 0.3442, 0.9182], ["H", "2i", 0.0296, 0.7787, 1.0068], ["H", "2i", 0.0355, 0.2676, 0.1141], ["H", "2i", 0.1065, 0.3165, 0.9251], ["H", "2i", 0.1639, 0.104, 0.0599], ["H", "2i", 0.3655, 0.324, 0.5256], ["H", "2i", 0.4341, 0.7692, 0.4376], ["H", "2i", 0.4964, 0.1879, 0.4438], ["H", "2i", 0.4964, 0.3922, 0.3812], ["O", "2i", 0.0039, 0.1354, 0.7733], ["O", "2i", 0.1402, 0.5911, 0.2726], ["O", "2i", 0.1642, 0.9913, 0.3976], ["O", "2i", 0.2294, 0.4291, 0.0554], ["O", "2i", 0.2518, 0.0277, 0.5696], ["O", "2i", 0.3321, 0.6253, 0.8929], ["O", "2i", 0.3559, 0.1087, 0.7947], ["O", "2i", 0.4619, 0.1059, 0.2576], ["N", "2i", 0.0307, 0.6584, 0.718], ["N", "2i", 0.0655, 0.7088, 0.3164], ["N", "2i", 0.0688, 0.2266, 0.0242], ["N", "2i", 0.1434, 0.5062, 0.7226], ["N", "2i", 0.1544, 0.0752, 0.4699], ["N", "2i", 0.1665, 0.5058, 0.5808], ["N", "2i", 0.3334, 0.4743, 0.9606], ["N", "2i", 0.3474, 0.8916, 0.1017], ["N", "2i", 0.373, 0.7541, 0.2421], ["N", "2i", 0.4473, 0.9537, 0.834], ["N", "2i", 0.4807, 0.2825, 0.4779], ["N", "2i", 0.4859, 0.6092, 0.2321]], "relaxed_in": "r²SCAN+rVV10", "starting_structure": "a measured one from the Crystallography Open Database"}, "values": {"sites": {"C1": {"Vzz_1e21_V_per_m2": 1.85, "asymmetry": 0.36}, "C2": {"Vzz_1e21_V_per_m2": 1.79, "asymmetry": 0.24}, "C3": {"Vzz_1e21_V_per_m2": 1.82, "asymmetry": 0.21}, "C4": {"Vzz_1e21_V_per_m2": 1.77, "asymmetry": 0.42}, "H1": {"Vzz_1e21_V_per_m2": 3.37, "asymmetry": 0.01, "isotope": "2H", "quadrupole_coupling_size_MHz": 0.233, "highest_NQR_line_MHz": 0.175}, "H2": {"Vzz_1e21_V_per_m2": 2.59, "asymmetry": 0.01, "isotope": "2H", "quadrupole_coupling_size_MHz": 0.179, "highest_NQR_line_MHz": 0.134}, "H3": {"Vzz_1e21_V_per_m2": 2.81, "asymmetry": 0.01, "isotope": "2H", "quadrupole_coupling_size_MHz": 0.194, "highest_NQR_line_MHz": 0.146}, "H4": {"Vzz_1e21_V_per_m2": 2.56, "asymmetry": 0.02, "isotope": "2H", "quadrupole_coupling_size_MHz": 0.177, "highest_NQR_line_MHz": 0.133}, "H5": {"Vzz_1e21_V_per_m2": 2.82, "asymmetry": 0.03, "isotope": "2H", "quadrupole_coupling_size_MHz": 0.195, "highest_NQR_line_MHz": 0.148}, "H6": {"Vzz_1e21_V_per_m2": 2.99, "asymmetry": 0.01, "isotope": "2H", "quadrupole_coupling_size_MHz": 0.207, "highest_NQR_line_MHz": 0.155}, "H7": {"Vzz_1e21_V_per_m2": 3.32, "asymmetry": 0.01, "isotope": "2H", "quadrupole_coupling_size_MHz": 0.23, "highest_NQR_line_MHz": 0.173}, "H8": {"Vzz_1e21_V_per_m2": 2.38, "asymmetry": 0.01, "isotope": "2H", "quadrupole_coupling_size_MHz": 0.165, "highest_NQR_line_MHz": 0.124}, "O1": {"Vzz_1e21_V_per_m2": -22.2, "asymmetry": 0.68, "isotope": "17O", "quadrupole_coupling_size_MHz": 13.7, "highest_NQR_line_MHz": 3.83}, "O2": {"Vzz_1e21_V_per_m2": -21.7, "asymmetry": 0.72, "isotope": "17O", "quadrupole_coupling_size_MHz": 13.4, "highest_NQR_line_MHz": 3.72}, "O3": {"Vzz_1e21_V_per_m2": -22.0, "asymmetry": 0.69, "isotope": "17O", "quadrupole_coupling_size_MHz": 13.6, "highest_NQR_line_MHz": 3.79}, "O4": {"Vzz_1e21_V_per_m2": -22.6, "asymmetry": 0.6, "isotope": "17O", "quadrupole_coupling_size_MHz": 14.0, "highest_NQR_line_MHz": 3.95}, "O5": {"Vzz_1e21_V_per_m2": -22.4, "asymmetry": 0.64, "isotope": "17O", "quadrupole_coupling_size_MHz": 13.9, "highest_NQR_line_MHz": 3.89}, "O6": {"Vzz_1e21_V_per_m2": -22.1, "asymmetry": 0.68, "isotope": "17O", "quadrupole_coupling_size_MHz": 13.7, "highest_NQR_line_MHz": 3.82}, "O7": {"Vzz_1e21_V_per_m2": -22.1, "asymmetry": 0.69, "isotope": "17O", "quadrupole_coupling_size_MHz": 13.7, "highest_NQR_line_MHz": 3.81}, "O8": {"Vzz_1e21_V_per_m2": -22.2, "asymmetry": 0.72, "isotope": "17O", "quadrupole_coupling_size_MHz": 13.8, "highest_NQR_line_MHz": 3.82}, "N1": {"Vzz_1e21_V_per_m2": -8.59, "asymmetry": 0.3, "Vzz_axis": "at 45° to its shortest bond (to C)", "isotope": "14N", "quadrupole_coupling_size_MHz": 4.25, "highest_NQR_line_MHz": 3.5}, "N2": {"Vzz_1e21_V_per_m2": -1.56, "asymmetry": 0.41, "Vzz_axis": "at 62° to its shortest bond (to O)", "isotope": "14N", "quadrupole_coupling_size_MHz": 0.772, "highest_NQR_line_MHz": 0.657}, "N3": {"Vzz_1e21_V_per_m2": 0.99, "asymmetry": 0.6, "Vzz_axis": "at 13° to the line to its nearest atom, an H", "isotope": "14N", "quadrupole_coupling_size_MHz": 0.489, "highest_NQR_line_MHz": 0.44}, "N4": {"Vzz_1e21_V_per_m2": -8.43, "asymmetry": 0.67, "Vzz_axis": "at 55° to its shortest bond (to N)", "isotope": "14N", "quadrupole_coupling_size_MHz": 4.17, "highest_NQR_line_MHz": 3.83}, "N5": {"Vzz_1e21_V_per_m2": -1.64, "asymmetry": 0.44, "Vzz_axis": "at 61° to its shortest bond (to O)", "isotope": "14N", "quadrupole_coupling_size_MHz": 0.812, "highest_NQR_line_MHz": 0.698}, "N6": {"Vzz_1e21_V_per_m2": -8.74, "asymmetry": 0.27, "Vzz_axis": "at 62° to its shortest bond (to N)", "isotope": "14N", "quadrupole_coupling_size_MHz": 4.32, "highest_NQR_line_MHz": 3.53}, "N7": {"Vzz_1e21_V_per_m2": -1.53, "asymmetry": 0.46, "Vzz_axis": "at 59° to its shortest bond (to O)", "isotope": "14N", "quadrupole_coupling_size_MHz": 0.757, "highest_NQR_line_MHz": 0.655}, "N8": {"Vzz_1e21_V_per_m2": -8.49, "asymmetry": 0.29, "Vzz_axis": "at 62° to its shortest bond (to N)", "isotope": "14N", "quadrupole_coupling_size_MHz": 4.2, "highest_NQR_line_MHz": 3.45}, "N9": {"Vzz_1e21_V_per_m2": -8.7, "asymmetry": 0.62, "Vzz_axis": "at 55° to its shortest bond (to N)", "isotope": "14N", "quadrupole_coupling_size_MHz": 4.3, "highest_NQR_line_MHz": 3.89}, "N10": {"Vzz_1e21_V_per_m2": -1.58, "asymmetry": 0.45, "Vzz_axis": "at 62° to its shortest bond (to O)", "isotope": "14N", "quadrupole_coupling_size_MHz": 0.779, "highest_NQR_line_MHz": 0.673}, "N11": {"Vzz_1e21_V_per_m2": -1.1, "asymmetry": 0.86, "Vzz_axis": "at 81° to the line to its nearest atom, an H", "isotope": "14N", "quadrupole_coupling_size_MHz": 0.542, "highest_NQR_line_MHz": 0.523}, "N12": {"Vzz_1e21_V_per_m2": -8.4, "asymmetry": 0.33, "Vzz_axis": "at 45° to its shortest bond (to C)", "isotope": "14N", "quadrupole_coupling_size_MHz": 4.15, "highest_NQR_line_MHz": 3.46}}}, "ground_state": {"method": "r²SCAN+rVV10", "program": "dft", "energy_above_hull_meV_per_atom": 581, "magnetic_order": "none"}, "notes_on_the_results": {"notes": ["By Löwdin's projections, N1's p orbital along the axis of Vzz holds 1.52 electrons, and the two across it 1.11 each on average; N6's p orbital along the axis of Vzz holds 1.53 electrons, and the two across it 1.11 each on average; N9's p orbital along the axis of Vzz holds 1.47 electrons, and the two across it 1.07 each on average. These counts move charge from anions to cations, so they compare only between sites with like neighbours, and to about 0.03 electron. In our tests such counts followed large changes of a gradient, but not always those of about 10%.", "Where the asymmetry is near 1, Vzz's sign and axis say little."]}, "run_times": {"this_property": ["r²SCAN+rVV10 single point with electric field gradients (64 atoms, 4×4×4 k-mesh): 31 s on 16 vCPUs (Intel Xeon).", "r²SCAN+rVV10 single point (64 atoms, 4×4×4 k-mesh): 77 s on 16 vCPUs (Intel Xeon).", "Together these used 29 vCPU-minutes."]}}